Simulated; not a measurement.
{"formula": "U2Rh2Sn", "space_group": "P4/mbm", "property": "phonon-limited electrical resistivity", "method": {"name": "An attempt at harmonic phonons and their coupling to each spin's electrons by linear response in PBEsol, without spin–orbit coupling", "program": "dft", "known_error": "It leaves out magnons and disorder of the spins, and in our tests it gave 0.24 to 0.79 times the measured resistivities of seven magnets that are ordered at 300 K, and Fe's current a polarisation of 21%, against 77% measured in a film (arXiv:2412.20531), but no crystal in those tests has f electrons among its bands."}, "notes": ["It's in PBEsol since we don't run r²SCAN's linear response on magnets.", "The remaining notes are on the crystal's structure and ground state.", "A partly filled 5f shell has several states in r²SCAN, and a calculation can end in one that is up to 0.1 eV per atom above the lowest, with another gap and another ranking of the magnetic orders. In our tests, r²SCAN's volumes for metals with moments on uranium ran from 4% too small to 7% too large.", "DFT can miss strong correlation in the 5f bands of uranium, so the real states at the Fermi level may be quite different.", "r²SCAN can give a metal moments that are too large, or that the real one lacks, and can choose the wrong order."], "caution": "The crystal's structure or ground state is in some doubt; see the notes after the results.", "structure": {"cell": {"a": 7.573, "c": 3.675}, "sites": [["U", "4g", 0.1728, 0.6728, 0], ["Rh", "4h", 0.3647, 0.8647, 0.5], ["Sn", "2b", 0, 0, 0.5]], "relaxed_in": "r²SCAN", "starting_structure": "a calculated one from the Materials Project"}, "values": {"resistivity_300K_microohm_cm": null}, "measured": ["The measured Néel temperature is 25 K (quoted by Mašková et al., Physical Review B, 2019)."], "ground_state": {"method": "r²SCAN", "program": "dft", "energy_above_hull_meV_per_atom": 32, "magnetic_order": "antiferromagnetic", "kind_of_order_is_decided_in_this_method": false}, "notes_on_the_results": {"notes": ["No value is given. In PBEsol it has an imaginary harmonic phonon, of 3.1i meV at q = (0.5, 0.5, 0) in the reciprocal axes of the cell that is given, as folded into the magnetic cell's zone. In this magnetic order the crystal may distort, or be held by its atoms' own motion, or the functional may be wrong. A mode this small can also come from too few k-points. In that phonon, Rh has 65% of the atoms' mean square displacement and U 35%. That displacement is 65% along c and 35% in the plane of a and b. Of the mean square motion between Rh and its nearest neighbours (Rh, U and Sn), 1% is along the bonds and the rest across them. The run stops at the first phonon past about 2.5i meV, so any that it hadn't reached may be more strongly imaginary. For the linear response, the crystal was first relaxed again in PBEsol, where its volume is 6.0% smaller and its cell's proportions change by 4%. The moments within its atoms' spheres are 36% below the ground state's. PBEsol treats the f electrons of U as ordinary band electrons, which is wrong where they are nearly localised.", "The remaining notes are on the crystal's structure and ground state.", "The ground state's moments on uranium are the spins alone, without the orbital moments that spin–orbit coupling brings. The real moments on uranium, and their order, may be quite different, and in many such metals they vanish.", "The magnetic order is undecided, since the lowest states are too close to rank with confidence."]}, "run_times": {"this_property": ["PBEsol single point (20 atoms, 3×3×3 k-mesh, spin-polarised): 25 s on 4 vCPUs (Intel Xeon).", "PBEsol single point (20 atoms, 256 k-points, spin-polarised): 45 s on 16 vCPUs (Intel Xeon).", "PBEsol relaxation (20 atoms, 96 k-points, spin-polarised, 10 steps): 4.5 min on 16 vCPUs (Intel Xeon).", "PBEsol DFPT electron–phonon coupling with its ground state and Boltzmann resistivity, stopped early after an imaginary phonon (20 atoms, 4×4×4 k-mesh, 2×2×2 q-mesh, spin-polarised): 1.9 h on 60 vCPUs (Intel Xeon).", "Together these used 113 vCPU-hours."]}}